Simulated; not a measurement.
{"material": "amorphous Sb₂₄Ge₇Se₆₉", "family": "selector and phase-change alloys", "design": {"base": "Se", "second": "Ge", "second_percent": 7, "third": "Sb", "third_percent": 24, "fourth": null, "fourth_percent": 0}, "nominal_atomic_percent": {"Ge": 7.0, "Sb": 24.0, "Se": 69.0}, "method": "One cell of this glass, which learned potentials quenched from the melt and DFT then relaxed. One cell's values scatter about the glass's. The melts were cooled under a load, which was chosen to bring six trial glasses near their measured densities. So fast a quench leaves more disorder than a real glass has, and the composition may really crystallise or unmix. VASP then calculated the cells in r²SCAN+rVV10 at one k-point, without spin. A cell counts as relaxed if no force is over 0.15 eV/Å. A learned potential proposes how the ions follow a strain or a field, and directions in which it slides are pinned. That can leave one cell's modulus a fifth too high. The moduli are Voigt's averages, an upper bound. Neighbours are counted within 0.4 Å of the sum of their covalent radii but not across four-membered rings, and their means are over the atoms. The mean bond length averages each kind of bond's median. The formation energy is from the elements' crystals and molecules, whose runs had their own cutoff and k-meshes, with no correction. The electrons' responses are plain r²SCAN's. The spectrum is of independent electrons on a finer mesh, with the empty bands raised by HSE06's shift. Tauc's line is fitted where α is 100,000 to 400,000 per cm. The index is at 1550 nm, from that spectrum alone. The index leaves out the defects' absorption, below the Tauc gap or under 0.25 eV in r²SCAN. A nearly gapless cell's index can be a fifth from the others'.", "check_against_measurements": {"summary": "Against measurements on chalcogenide films and glasses, this method's mean error, and its root-mean-square error in a change, were: density 3% low and 4% (32 cases, and 1 with no value); Young's modulus 14% low and 20% (32 cases); index 7% high and 11% (18 cases); dielectric constant κ 4% high and 24% (8 cases, and 2 with no value); Tauc gap 22% low and 29% (27 cases). Over amorphous materials of all sorts, they were 1% high and 2% for 50 bond lengths, and 1% high and 13% for 53 coordination numbers. Between like materials the Tauc gap did no better than predicting no change. There were too few cases to judge dielectric constant κ. No formation energy or thermal conductivity was compared.", "properties": {"density": {"bar": "met", "least_change_taken_as_resolved": "10%"}, "Young's modulus": {"bar": "missed, with an error in a change of 20%, against a bar of 13% and 44% for predicting no change", "least_change_taken_as_resolved": "22%"}, "refractive index": {"bar": "missed, with an error in a change of 11%, against a bar of 3.5% and 22% for predicting no change", "least_change_taken_as_resolved": "13%"}, "mean bond length": {"bar": "missed, with an error in a change of 2.7% among films, against a bar of 2% and 22% for predicting no change", "least_change_taken_as_resolved": "4%"}, "mean coordination number": {"bar": "missed, with an error in a change of 13% (15% among films), against a bar of 10% and 69% for predicting no change", "least_change_taken_as_resolved": "17%"}}, "failed": {"Tauc gap, between like materials": "an error in a change of 29%, against a bar of 9% and 24% for predicting no change"}}, "atoms_in_the_cell": {"Ge": 7, "Sb": 24, "Se": 69}, "density_g_per_cm3": 5.019, "youngs_modulus_gpa": 22.727, "mean_coordination": 2.44, "mean_bond_length_angstrom": 2.547, "formation_energy_ev_per_atom": -0.125, "bulk_modulus_gpa": 17.207, "shear_modulus_gpa": 8.879, "failures": [], "structure_from_the_learned_potential": {"cubic_cell_side_angstrom": 14.361, "positions_angstrom": {"Ge": [[6.05, 2.667, 0.096], [8.392, 6.159, 5.128], [7.683, 10.309, 10.644], [2.806, 6.656, 9.922], [2.423, 4.846, 4.325], [5.683, 5.426, 10.381], [8.186, 1.293, 5.955]], "Sb": [[12.433, 7.192, 13.266], [7.905, 11.274, 4.677], [3.599, 10.633, 0.74], [9.239, 12.651, 8.574], [12.666, 2.52, 11.41], [11.941, 3.346, 0.513], [6.617, 5.958, 1.845], [3.653, 2.367, 10.178], [5.562, 14.09, 2.345], [13.828, 9.116, 1.921], [13.626, 2.355, 3.868], [6.482, 8.766, 13.61], [11.975, 1.118, 8.082], [12.473, 12.729, 13.925], [1.346, 9.108, 12.25], [1.269, 12.992, 2.951], [6.17, 8.959, 7.617], [10.754, 9.089, 4.831], [4.335, 13.149, 9.63], [0.87, 1.04, 13.794], [12.438, 11.213, 7.525], [9.386, 1.456, 13.152], [4.045, 11.47, 5.635], [3.629, 7.983, 3.704]], "Se": [[7.841, 6.405, 10.996], [8.779, 9.444, 12.527], [12.369, 11.265, 3.503], [4.025, 6.167, 11.927], [12.538, 4.401, 2.792], [11.4, 13.554, 9.758], [4.07, 0.879, 8.096], [1.763, 12.517, 9.711], [0.02, 6.84, 0.495], [7.943, 14.024, 4.238], [6.139, 3.111, 10.498], [10.143, 2.594, 5.405], [8.861, 11.352, 2.043], [14.1, 1.742, 9.395], [3.148, 13.635, 1.228], [7.168, 4.677, 13.934], [9.107, 9.519, 8.794], [9.043, 7.047, 9.135], [6.876, 0.718, 13.406], [13.809, 10.407, 10.922], [3.693, 0.259, 11.723], [2.263, 0.354, 4.732], [6.446, 2.967, 5.943], [2.26, 8.928, 9.743], [1.423, 11.654, 7.571], [9.751, 2.156, 1.255], [11.92, 10.662, 12.238], [11.467, 0.942, 4.371], [10.656, 5.464, 13.917], [13.384, 0.714, 1.245], [1.941, 10.722, 4.057], [5.547, 10.951, 3.534], [13.1, 9.206, 5.945], [3.021, 4.537, 0.738], [7.104, 8.092, 4.708], [9.979, 13.319, 13.202], [3.756, 2.815, 13.712], [10.84, 12.56, 2.283], [0.478, 10.918, 0.377], [3.314, 10.809, 12.536], [13.943, 13.889, 12.099], [8.56, 4.825, 3.176], [3.824, 7.911, 0.994], [8.02, 0.556, 8.202], [1.245, 6.853, 3.928], [0.853, 5.324, 9.664], [5.91, 2.347, 2.411], [11.384, 9.008, 0.903], [3.71, 9.06, 6.686], [1.683, 3.717, 6.306], [11.121, 7.521, 2.758], [8.046, 7.978, 1.14], [4.611, 0.101, 4.779], [5.517, 9.504, 10.215], [2.256, 3.192, 2.582], [14.103, 13.002, 6.606], [4.619, 5.629, 4.524], [4.521, 5.987, 8.363], [6.505, 11.546, 7.182], [7.693, 4.664, 6.951], [6.133, 11.187, 0.101], [10.329, 2.856, 9.274], [0.37, 3.412, 12.708], [13.726, 3.92, 6.043], [11.77, 4.585, 10.074], [13.714, 6.792, 10.745], [7.585, 12.65, 10.792], [10.529, 6.688, 5.992], [10.572, 12.386, 6.157]]}}, "structure_relaxed_by_dft": {"cubic_cell_side_angstrom": 14.322, "positions_angstrom": {"Ge": [[6.005, 2.631, 0.084], [8.293, 6.173, 5.15], [7.657, 10.302, 10.617], [2.781, 6.637, 9.938], [2.531, 4.843, 4.345], [5.641, 5.389, 10.422], [8.119, 1.345, 5.812]], "Sb": [[12.372, 7.163, 13.222], [7.853, 11.378, 4.449], [3.562, 10.651, 0.736], [9.145, 12.548, 8.41], [12.714, 2.235, 11.435], [11.999, 3.467, 0.654], [6.541, 5.907, 1.757], [3.741, 2.115, 10.104], [5.485, 14.099, 2.377], [13.756, 9.05, 1.95], [13.661, 2.389, 3.89], [6.45, 8.756, 13.586], [11.929, 0.939, 8.042], [12.441, 12.8, 13.889], [1.203, 9.175, 12.115], [1.084, 12.876, 2.955], [6.25, 9.026, 7.559], [10.674, 9.015, 4.876], [4.581, 12.824, 9.692], [0.967, 1.043, 13.889], [12.482, 11.26, 7.434], [9.338, 1.658, 13.133], [3.936, 11.483, 5.643], [3.668, 8.026, 3.743]], "Se": [[7.821, 6.331, 11.007], [8.759, 9.512, 12.525], [12.272, 11.175, 3.458], [3.96, 6.14, 11.954], [12.411, 4.439, 3.021], [11.342, 13.338, 9.7], [4.474, 0.598, 8.138], [1.798, 12.524, 9.593], [0.034, 6.809, 0.424], [7.995, 14.091, 4.008], [6.159, 3.079, 10.47], [10.104, 2.684, 5.354], [8.799, 11.504, 1.803], [14.042, 1.652, 9.294], [3.023, 13.544, 1.265], [7.203, 4.59, 13.865], [9.12, 9.585, 8.773], [8.941, 7.034, 9.109], [6.942, 0.676, 13.455], [13.715, 10.698, 10.914], [3.813, 0.077, 11.716], [2.196, 0.356, 4.73], [6.358, 2.98, 5.864], [2.172, 8.892, 9.683], [1.301, 11.579, 7.55], [9.873, 2.069, 1.294], [11.864, 10.615, 12.312], [11.467, 0.948, 4.584], [10.61, 5.407, 13.883], [13.263, 0.602, 1.215], [1.87, 10.629, 4.028], [5.435, 11.035, 3.487], [13.042, 9.163, 5.947], [2.958, 4.486, 0.722], [7.09, 8.169, 4.745], [10.103, 13.503, 12.89], [3.73, 2.805, 13.615], [10.879, 12.546, 2.161], [0.36, 11.066, 0.561], [3.18, 10.819, 12.493], [14.244, 13.677, 12.182], [8.462, 4.849, 3.191], [3.865, 7.939, 1.014], [8.089, 0.586, 8.065], [1.304, 6.811, 3.971], [0.788, 5.298, 9.739], [5.83, 2.402, 2.413], [11.325, 8.949, 0.91], [3.737, 9.064, 6.683], [1.913, 3.7, 6.36], [11.087, 7.478, 2.787], [8.0, 7.933, 1.139], [4.529, 0.169, 4.814], [5.508, 9.47, 10.174], [2.219, 3.16, 2.611], [14.084, 13.069, 6.427], [4.716, 5.681, 4.501], [4.498, 5.956, 8.393], [6.439, 11.655, 7.081], [7.541, 4.695, 6.954], [6.058, 11.217, 0.022], [10.226, 2.721, 9.191], [0.389, 3.322, 12.621], [13.921, 3.864, 6.073], [11.583, 4.314, 10.241], [13.558, 6.798, 10.603], [7.496, 12.676, 10.741], [10.469, 6.612, 5.998], [10.5, 12.317, 6.072]]}}, "run_times": ["melt and quench on a learned NEP in LAMMPS, and an anneal on PET-MAD-S 1.6, 6 runs (100 atoms): 974 to 1,531 s each on 4 vCPUs (AMD EPYC).", "r²SCAN+rVV10 relaxation in VASP, 6 runs (100 atoms): 470 to 1,984 s each on 16 vCPUs (AMD EPYC, Intel Xeon).", "r²SCAN response to a field in VASP, 2 runs (100 atoms): 5,634 to 6,899 s each on 16 vCPUs (AMD EPYC).", "r²SCAN+rVV10 force constants in VASP, 2 runs (100 atoms): 809 to 1,154 s each on 16 vCPUs (AMD EPYC).", "r²SCAN+rVV10 elastic constants in VASP, 6 runs (100 atoms): 1,046 to 2,814 s each on 16 vCPUs (AMD EPYC).", "HSE06 levels in VASP, 4 runs (100 atoms): 200 to 427 s each on 16 vCPUs (AMD EPYC, Intel Xeon).", "r²SCAN optical spectrum in VASP, 4 runs (100 atoms): 544 to 1,083 s each on 16 vCPUs (AMD EPYC).", "r²SCAN response to a field in VASP, with no result, 2 runs: 104 to 118 s each on 16 vCPUs (AMD EPYC)."]}